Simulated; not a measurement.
{"formula": "CsDyZnTe3", "space_group": "Cmcm", "property": "relaxed structure and ground state", "method": {"name": "optB88-vdW", "program": "VASP 6.6.1", "in_general": "The crystal is relaxed with density functional theory in VASP, a plane-wave PAW code, using optB88-vdW, a nonlocal van der Waals functional, with spin. DFT starts from a learned potential's guess (PET-MAD or PET-OMat) where that lies near the starting structure, and from the starting structure too where the guess goes far. A few collinear magnetic orders are tried wherever a moment survives, and the relaxation keeps the starting symmetry unless such an order lowers it. All this is at 0 K, for perfectly ordered crystals, without zero-point energy, spin–orbit coupling or a Hubbard U. VASP gives the energies, forces and stresses, and our own optimiser moves the atoms and the cell, with the stress corrected for the finite cutoff.", "caveats": ["Holding 4f in the core can leave false steps in formation energy against La and Lu, which keep it in the valence. We haven't measured them in optB88-vdW. A frozen 4f shell overstates the lanthanides' contraction. In our r²SCAN tests against measured cells, insulators' volumes were typically 2% too large with Pr or Nd and 1 to 2% too small with Dy to Tm, against 0.5% too large with Y, La or Lu.", "Spin–orbit coupling, which is left out, may narrow this gap. In our tests on 257 tellurides, pooled over methods from PBE and r²SCAN to hybrids and G₀W₀, it took 0.2 eV off the gap in the median, and up to 0.6.", "Our PAW files hold the 4f electrons of Dy in the core, as those of a trivalent ion, so its 4f moments and levels are left out unless a method treats that shell by name."]}, "notes": ["Dy is calculated as trivalent, with its 4f electrons held in the core, so their moment and levels are left out.", "Holding 4f in the core can leave false steps in formation energy against La and Lu, which keep it in the valence. We haven't measured them in optB88-vdW. A frozen 4f shell overstates the lanthanides' contraction. In our r²SCAN tests against measured cells, insulators' volumes were typically 2% too large with Pr or Nd and 1 to 2% too small with Dy to Tm, against 0.5% too large with Y, La or Lu."], "values": {"volume_Å3_per_atom": 35.91, "density_g_per_cm3": 5.73, "formation_energy_eV_per_atom": -1.153, "band_gap_eV": 1.33, "least_direct_gap_eV": 1.33, "magnetic_order_without_4f_moments": "none"}, "structure": {"cell": {"a": 4.411, "b": 16.747, "c": 11.666}, "sites": [["Cs", "4c", 0, 0.2547, 0.25], ["Dy", "4a", 0, 0, 0], ["Zn", "4c", 0, 0.5408, 0.25], ["Te", "4c", 0, 0.9405, 0.25], ["Te", "8f", 0, 0.376, 0.5553]], "relaxed_in": "optB88-vdW", "starting_structure": "a measured one from the Crystallography Open Database", "before_relaxation": {"space_group": "Cmcm", "cell": {"a": 4.384, "b": 16.709, "c": 11.619}, "sites": [["Cs", "4c", 0, 0.2558, 0.25], ["Dy", "4a", 0, 0, 0], ["Zn", "4c", 0, 0.5395, 0.25], ["Te", "4c", 0, 0.9411, 0.25], ["Te", "8f", 0, 0.3773, 0.5566]]}}, "measured": ["Measured at 153 K: a = 4.384 Å, b = 16.709 Å and c = 11.619 Å (Yao et al., Inorganic Chemistry, 2004; COD 4312033). The relaxed volume is 1.2% larger. In the measured cell, the relaxed fractional coordinates put every atom within 0.03 Å of its measured place."], "notes_on_the_results": {"notes": ["Relaxed CsDyZnTe₃: space group Cmcm, 12 atoms in the primitive cell, 35.91 Å³ per atom, 5.73 g/cm³", "Neighbours: Cs has 8 Te (2 at 3.81, 4 at 3.85 and 2 at 4.10 Å). Dy has 6 Te (2 at 3.08 and 4 at 3.10 Å) [DyTe₆ octahedron]. Zn has 4 Te (2 at 2.66 and 2 at 2.77 Å) [ZnTe₄ tetrahedron, angles 105 to 117°]. Te1 has 2 Zn at 2.77 Å (105° apart), 2 Dy at 3.08 Å and 2 Cs at 3.81 Å. Te2 has 1 Zn at 2.66 Å, 2 Dy at 3.10 Å and 3 Cs (2 at 3.85 and 1 at 4.10 Å). The shortest Dy–Zn distance is 3.72 Å.", "Formation energy: −1.153 eV per atom, from bcc Cs (space group Im-3m), hcp Dy (space group P6_3/mmc), hcp Zn (space group P6_3/mmc) and trigonal Te (space group P3_121).", "Magnetism: no moments survive from a start with parallel spins. Dy's 4f moment is left out, since its 4f electrons are held in the core.", "Band gap (optB88-vdW): 1.33 eV, direct, at Γ. Spin–orbit coupling, which is left out, may narrow this gap. In our tests on 257 tellurides, pooled over methods from PBE and r²SCAN to hybrids and G₀W₀, it took 0.2 eV off the gap in the median, and up to 0.6."]}, "run_times": {"this_calculation": ["VASP, optB88-vdW single point (12 atoms, 12 k-points, spin-polarised, light settings): 55 s on 16 vCPUs (AMD EPYC).", "The learned potential PET-OMat, finite-difference Hessian to precondition DFT's relaxation, 2 runs (12 atoms): 10 s each on 4 vCPUs (AMD EPYC).", "VASP, optB88-vdW relaxation, 2 runs (12 atoms): 3.6 min (12 k-points, 5 steps) and 5.5 min (81 k-points, 3 steps) on 16 vCPUs.", "VASP, optB88-vdW single point with band energies (12 atoms, 24 k-points, bands at 52 k-points): 5.1 min on 16 vCPUs (Intel Xeon).", "Together these used 4.0 vCPU-hours."]}}